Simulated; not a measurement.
{"fragment": "O2", "formula": "O2", "face": "Ir(100)", "about": "Part of a network of reactions for the thermal atomic layer deposition of Ir on itself. The slab was cut from the crystal at rev-vdW-DF2's lattice (a = 3.859 Å), and is 7.7 Å thick, with its lowest 60% of atoms held. In rev-vdW-DF2 its surface energy is 22% above that of the lowest face that was tried, (111). In rev-vdW-DF2's tests of this slab with Cl, CO and an adatom, a finer k-mesh than the energies' moved an energy of adsorption by up to 0.009 eV (0.5%), a wider cell (where the site was the same) by 0.02 eV (0.9%), and more held layers by 0.06 eV (3.3%), where the percentages are of those energies' mean size. This face is as it was cut. A real clean Ir(100) takes on a denser, nearly hexagonal top layer, which many adsorbates undo, and which wasn't calculated.", "method": "Plane-wave PAW DFT. rev-vdW-DF2 made the structures and vibrations, from starts that learned potentials proposed, and r²SCAN+rVV10, optB88-vdW and RPBE are single points on those structures. optB88-vdW is close kin to rev-vdW-DF2, so their agreement shows little, and RPBE has no dispersion, so it binds large fragments too weakly. A star marks what is adsorbed. Each fragment is alone in its cell on a clean face, where a film that grows is crowded and rough. Energies are electronic, with no zero-point energy unless they say so. The slab is Ir80, with its lowest 48 atoms held, in a cell of 1.19 nm² by 25 Å, with a dipole correction. Its k-mesh is 2×2 shifted for structures and 3×3 shifted for energies, which are extrapolated from a Gaussian smearing of 0.2 eV. Each energy had a search for lower electronic states. rev-vdW-DF2's also tested for a magnet, and the other methods have spin only where it found one. Free molecules and solids were relaxed in rev-vdW-DF2 too, in cells and meshes of their own, and each method has one cutoff for them and the slab. Atoms count as bonded within 1.22 times the sum of their covalent radii plus 0.1 Å, and hollows of different stacking aren't told apart. Wavenumbers are with the slab held still, so by the reduced mass the stretch of a bond to one of its atoms is too low, by up to about half where that atom is much the lighter.", "search": "The learned potential PET-MAD relaxed 40 starts, which were made by bringing the free molecule down onto the face, and as that could put its centre on the slab, 24 more that were docked. It then tried 16 changes to the lowest. Another learned potential relaxed 48 more starts. DFT relaxed 2 of the proposed structures.", "known_errors": ["Against 9 binding energies of H, O and small molecules on Ru, Rh and Ir, derived from measurements, the mean absolute error was 0.33 eV (29% of the mean size) in rev-vdW-DF2, 0.49 (43%) in r²SCAN+rVV10, 0.33 (29%) in optB88-vdW and 0.29 (25%) in RPBE. In rev-vdW-DF2, all of them were too strong. RPBE's error is mostly that of NH₃ and two alkanes, which it binds too weakly or not at all. In rev-vdW-DF2, 7 differences between them of over 0.2 eV (0.61 on average) were 25% off, and 100% had the right sign. So rev-vdW-DF2 missed our pass mark (0.2 eV and 25%, with differences under 50% off and 85% right in sign). Trends between faces are barely tested. No measured case had a halogen, a precursor or a large ligand, or was on Mo or a compound.", "A random 75 early fragments were searched again, about three times as hard and from another seed. In rev-vdW-DF2 that found a state over 0.1 eV lower (3% of a mean formation energy) in 6 of them, by at most 0.8 eV. The larger ones among them had had about 50 to 65 starts on PET-MAD, where later ones have 112."], "first_starts_that_became_something_else_on_PET-MAD": {"2 O*": 34}, "adsorption_energy_eV": {"reaction": "O2(g) → O2*", "unpaired_electrons_in_the_gas": 2, "rev-vdW-DF2": -2.0, "r²SCAN+rVV10": -1.94, "optB88-vdW": -2.02, "RPBE": -1.32, "range": "0.70 eV, 38% of their mean size (0.08 eV without RPBE)", "signs": "agree"}, "formation_energy_eV": {"reaction": "2 H2O(g) → O2* + 2 H2(g)", "rev-vdW-DF2": 2.85, "r²SCAN+rVV10": 3.02, "optB88-vdW": 2.75, "RPBE": 3.4, "range": "0.65 eV, 22% of their mean size (0.27 eV without RPBE)", "signs": "agree"}, "desorption": {"about": "Whole, by detailed balance with an ideal gas, assuming that every collision sticks with no barrier, on 15 sites a nm². It may react sooner. The adsorbate's atoms vibrate harmonically on a rigid slab, with imaginary modes and those under 50 cm⁻¹ raised to that, which understates the entropy of what is loosely bound.", "°C": [200, 300, 400], "rev-vdW-DF2_zero_point_change_on_adsorbing_eV": 0.05, "free_energy_of_adsorption_at_10_Pa_eV": {"rev-vdW-DF2": [-0.77, -0.52, -0.27], "r²SCAN+rVV10": [-0.71, -0.46, -0.22], "optB88-vdW": [-0.79, -0.54, -0.29], "RPBE": [-0.09, 0.16, 0.41]}, "log10_rate_constant_per_s": {"rev-vdW-DF2": [-4.0, -0.4, 2.1], "r²SCAN+rVV10": [-3.5, 0.0, 2.5], "optB88-vdW": [-4.3, -0.6, 1.9], "RPBE": [3.2, 5.5, 7.1], "range": [7.5, 6.1, 5.2], "range_without_RPBE": [0.8, 0.6, 0.6]}}, "in_rev-vdW-DF2": {"bonded": "O to 1 Ir (×2)", "bonds_to_the_slab_Å": {"O1–Ir(s)": [1.95], "O2–Ir(s)": [1.95]}, "own_bonds_Å": {"O1–O2": 1.4}, "bader_charge_e": -0.67, "bader_charges_e": {"O1": -0.33, "O2": -0.34}, "work_function_eV": {"clean": 5.81, "with_it": 5.96}, "d_band_centre_of_the_bonded_atoms_when_clean_eV": -2.02, "largest_move_of_a_slab_atom_Å": 0.12, "wavenumbers_cm-1": "109 252 278 458 559 688", "structure_Å": "O1 0.00 0.00 1.93; O2 0.00 -1.40 1.93; Ir(s) 0.00 0.71 0.11; Ir(s) 0.00 -2.11 0.11"}, "run_times": ["a search for a fragment's poses with the learned potential PET-MAD (82 atoms): 270 s on 16 vCPUs (Intel Xeon).", "relaxations with a learned potential, and not DFT (82 atoms): 6 s on one shared H100.", "rev-vdW-DF2 relaxation of a slab, 3 runs (80 to 82 atoms): 58 to 664 s each on 16 vCPUs (Intel Xeon).", "rev-vdW-DF2 single point on a slab, with a search for lower electronic states, 3 runs (80 to 82 atoms): 29 to 641 s each on 16 vCPUs (AMD EPYC).", "r²SCAN+rVV10 single point on a slab, with a search for lower electronic states, 2 runs (80 to 82 atoms): 193 to 220 s each on 16 vCPUs (AMD EPYC).", "optB88-vdW single point on a slab, with a search for lower electronic states, 2 runs (80 to 82 atoms): 49 to 66 s each on 16 vCPUs (AMD EPYC).", "RPBE single point on a slab, with a search for lower electronic states, 2 runs (80 to 82 atoms): 56 to 64 s each on 16 vCPUs (AMD EPYC).", "rev-vdW-DF2 force constants of an adsorbate by finite differences in the DFT code (82 atoms): 705 s on 16 vCPUs (Intel Xeon)."]}